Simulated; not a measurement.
{"material": "amorphous Al₆₆La₃₄ oxide", "nominal_atomic_percent": {"Al": 26.4, "La": 13.6, "O": 60.0}, "how_its_cells_were_made": "The learned potential PET-MAD-S 1.6 cooled 6 melts of about 100 atoms (starting temperature 3300 to 3900 K) at 73 to 86 K/ps, with its pressure corrected to DFT's, to 45% of their starting temperature, and then to 300 K in a few ps. VASP, in r²SCAN+rVV10 without spin, then relaxed each glass's atoms and volume at 0 K. Springs kept the hot anions from pairing. So fast a quench leaves more disorder than a real glass has, and the composition may really crystallise or unmix.", "cell": "Number 6 of 6. One cell's values scatter about the glass's.", "atoms_in_the_cell": {"Al": 26, "La": 14, "O": 60}, "structure": {"method": "A learned potential's quench, last relaxed in r²SCAN+rVV10 by our DFT code.", "cubic_cell_side_angstrom": 10.794, "positions_angstrom": {"Al": [[0.32, 0.9, 2.95], [7.01, 8.13, 9.99], [10.57, 6.56, 2.9], [7.94, 3.84, 1.3], [0.12, 4.14, 0.84], [9.76, 9.07, 2.01], [5.42, 3.0, 10.63], [9.22, 10.33, 9.69], [7.31, 5.55, 9.6], [2.85, 6.25, 1.48], [2.98, 3.1, 6.51], [0.31, 7.55, 7.69], [4.01, 0.79, 1.97], [10.02, 6.93, 10.41], [5.05, 4.22, 7.89], [3.06, 6.31, 6.7], [2.45, 2.56, 0.97], [9.33, 4.46, 3.96], [4.61, 6.73, 3.97], [10.1, 2.03, 10.09], [8.51, 1.64, 4.58], [4.8, 8.79, 1.22], [7.44, 9.88, 7.48], [2.78, 0.66, 4.77], [4.24, 7.23, 9.26], [2.58, 9.29, 7.11]], "La": [[7.49, 2.4, 7.99], [5.65, 3.49, 3.88], [2.01, 4.16, 3.65], [0.26, 0.74, 7.29], [2.23, 4.55, 9.45], [2.14, 8.69, 3.7], [7.35, 6.21, 6.45], [4.66, 0.14, 8.83], [7.55, 0.55, 1.42], [10.4, 4.47, 7.04], [1.73, 9.67, 10.61], [7.33, 6.85, 2.49], [9.46, 8.93, 5.31], [5.79, 10.11, 4.68]], "O": [[10.69, 8.28, 3.52], [3.15, 4.71, 5.81], [4.25, 8.89, 10.18], [2.29, 10.47, 8.36], [9.65, 7.01, 6.86], [9.83, 2.5, 8.35], [8.26, 9.26, 3.05], [9.02, 0.48, 5.78], [3.11, 8.2, 1.62], [3.43, 7.23, 5.18], [6.09, 5.95, 4.46], [8.19, 4.86, 8.19], [4.06, 5.64, 8.08], [6.05, 6.88, 9.11], [0.03, 0.35, 9.74], [6.35, 8.08, 0.79], [3.99, 2.84, 7.89], [9.92, 7.34, 1.37], [3.29, 6.36, 10.53], [5.34, 10.51, 1.55], [3.71, 3.2, 10.61], [1.05, 0.39, 4.55], [0.13, 4.53, 4.85], [6.05, 4.16, 9.39], [6.13, 4.05, 6.55], [9.08, 6.31, 4.08], [8.48, 1.1, 10.07], [1.37, 2.83, 7.07], [0.38, 10.22, 1.93], [6.33, 0.38, 7.01], [3.95, 2.49, 2.35], [9.15, 9.94, 7.97], [5.22, 8.22, 3.21], [2.89, 0.76, 0.62], [9.41, 1.35, 3.09], [8.7, 3.29, 5.28], [0.92, 2.79, 10.59], [10.32, 4.8, 2.4], [10.77, 5.36, 10.3], [3.42, 2.22, 5.08], [7.5, 5.33, 0.55], [9.38, 3.14, 0.58], [1.97, 4.53, 1.2], [4.07, 5.63, 2.71], [7.17, 8.69, 6.17], [0.95, 8.83, 6.59], [3.42, 10.21, 5.88], [1.41, 6.15, 7.48], [3.56, 10.71, 3.41], [6.81, 1.35, 4.0], [1.26, 2.24, 2.38], [5.94, 1.58, 9.76], [0.25, 8.0, 9.41], [8.41, 7.1, 9.74], [6.5, 2.82, 1.23], [3.46, 7.94, 7.75], [6.86, 9.6, 9.11], [1.56, 6.5, 2.8], [7.81, 4.2, 3.01], [8.94, 9.54, 0.43]]}}, "density": {"method": "The volume that VASP's r²SCAN+rVV10 gave after the learned potential's quench.", "known_error": "It was 4% from the measured density (root mean square) in 45 oxide glasses and dense films.", "g_per_cm3": 4.76}, "thermal_conductivity": {"method": "Calculated by the harmonic theory of Allen and Feldman, in r²SCAN+rVV10 without spin, by our plane-wave PAW DFT code. That relaxed the cell's atoms again at its volume, to 0.003 eV/Å, and found its force constants by perturbation theory, at 500 eV and Γ. They were interpolated to 4×4×4 wavevectors, with the long-ranged forces of the Born charges. A mode's diffusivity sums its couplings to the others by the heat flux, and we gave that sum's delta function a Gaussian's standard deviation of 1.3 meV, which is four spacings of the lower half of the modes. The modes have Bose–Einstein statistics, and the structure is frozen at every temperature. Anharmonicity, the long free paths of sound waves, any electrons' heat and a film's interfaces are left out.", "known_error": "It usually reads low, and it failed its check on films. For about 55 bulk oxide glasses at room temperature, it gave a median 0.8 of the measured value, and 0.65 to 1.1 for eight in ten. About a quarter of those were measured as diffusivities, which we multiplied by our own heat capacities. For 19 oxide and nitride films the median was 0.8 too, but that range was 0.5 to 1.6, and it predicted the changes between one laboratory's films no better than assuming none. In–Zn and In–Ga–Zn oxides read 0.45 to 0.75, and no oxide of Hf or Zr could be checked. Other temperatures are nearly unchecked, and the cold values can be much lower still, as Si₃N₄'s was at 100 K.", "at_300_k_w_per_m_k": 0.956, "along_x_y_and_z_at_300_k_w_per_m_k": [0.951, 0.979, 0.937], "by_temperature_w_per_m_k": {"100 K": 0.428, "150 K": 0.624, "200 K": 0.771, "250 K": 0.878, "300 K": 0.956, "400 K": 1.05, "500 K": 1.11, "600 K": 1.14}}, "dielectric_response": {"method": "Perturbation theory in r²SCAN+rVV10 by our DFT code, on a shifted 2×2×2 mesh, with the ions' part from the harmonic modes at Γ. One soft mode can dominate that part in a cell.", "known_error": "These weren't themselves checked against measurements. In 356 oxide cells both constants were a median 2% above those of a method in VASP, whose static constant erred by about 25% against measured oxides. That one was 1.6 to 1.8 times too high for five of nine films with much La or Zr, and only 0.4 to 0.6 of the four highest measured constants, those of Nb₂O₅, SrTa₂O₆, LaLuO₃ and a bismuth borate.", "electronic_dielectric_constant": 3.49, "static_dielectric_constant": 16.5, "mean_born_charges_e": {"Al": 2.74, "La": 4.03, "O": -2.13}}, "run_times": ["r²SCAN+rVV10 relaxation, perturbation theory with a field and Allen–Feldman sums in our DFT code (100 atoms): 658 s on 16 vCPUs (AMD EPYC)."]}